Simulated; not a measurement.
{"formula": "Sr2BiIrO6", "space_group": "R-3", "property": "surface energy and band edges", "of": {"face": "(0 0 0 1)", "termination": "half a plane of Bi, with Sr at 1.01 Å beneath it as cut"}, "method": {"name": "r²SCAN on a slab, with HSE06 for the band edges that are marked so", "program": "dft", "known_error": "Magnets with a gap are untested, and on ten faces of other crystals ionisation energies were on average 0.8 eV too low in r²SCAN and 0.4 eV off in HSE06, and up to 1.7 and 1.1 too low."}, "notes": ["The slab was started in the crystal's magnetic order, and no other was tried at the face.", "The band edges given are the crystal's own.", "The surface stress is rough: in our test on one face of a metal, it went from 0.8 to 1.9 N/m with the mesh and the thickness.", "The moments are sizes, for each element's outermost atoms, however deep those lie. Each is within a sphere whose radius is about 0.4 of its atom's shortest bond, so a change in that bond at the face changes the value by that alone.", "The cut leaves half of one plane on each side, and a face that ends in a whole plane can have very different values.", "The cut breaks 19.3 Sr–O (2.74 Å) and 9.6 Bi–O (2.30 Å) bonds per nm², for the two new faces together.", "The slab's atoms weren't shaken in DFT, so any distortion that orders the orbitals at the face may have been missed. In our tests with a U on six faces whose ions have a choice of orbitals, shaking lowered two surface energies, by 12 and 23%.", "The slab is bare and stoichiometric. A learned potential (PET-OMat) chose its cut and starting positions, from which r²SCAN relaxed it, with its middle held. A reconstruction may have been missed.", "The remaining notes are on the crystal's structure and ground state.", "With spin–orbit coupling a gap in r²SCAN is usually too narrow, so it needn't be nearer the real one than the gap without.", "The magnetic orders were compared without spin–orbit coupling, which is strong on Ir, and can change which is lowest.", "r²SCAN can choose the wrong magnetic order, or give one to a crystal that really has none."], "caution": "Some of these results are doubtful; see the notes after them.", "values": {"surface_energy_J_per_m2": 0.64, "ionisation_energy_eV": 3.32, "electron_affinity_eV": 3.15, "ionisation_energy_hse06_eV": 4.1, "electron_affinity_hse06_eV": 2.83, "work_function_eV": 3.28, "gap_at_face_eV": 0.0, "tensile_surface_stress_averaged_over_directions_N_per_m": 2.8, "outer_atoms_move_out_from_slab_middle_A": {"Bi": -0.18}, "moment_within_spheres_of_topmost_atoms_μB": {"Ir": 0.7}, "their_moment_within_spheres_in_the_crystal_μB": {"Ir": 0.81}}, "structure": {"cell": {"a": 5.995, "c": 13.779}, "sites": [["Sr", "6c", 0, 0, 0.2599], ["Bi", "3a", 0, 0, 0], ["Ir", "3b", 0, 0, 0.5], ["O", "18f", 0.0343, 0.432, 0.2475]], "relaxed_in": "r²SCAN", "starting_structure": "a calculated one, made by putting other elements into a structure from the Materials Project or the Crystallography Open Database and relaxing it with the learned potential PET-OMat", "slab": {"atoms": 120, "thickness_A": 27.6, "surface_cell": {"a": 6.0, "b": 10.38, "gamma": 90.0}}}, "ground_state": {"method": "r²SCAN", "program": "dft", "energy_above_hull_meV_per_atom": 52, "magnetic_order": "antiferromagnetic"}, "notes_on_the_results": {"notes": ["The slab has next to no gap. That may be because its faces have states of their own, but also because its d or f electrons have filled other orbitals than in the crystal, so all its values are doubtful.", "HSE06 was run on a mesh that is coarse for a slab with no gap, so its band edges are less sure.", "The values leave out spin–orbit coupling, which takes the crystal's gap from 0.17 to 0.00 eV, and can move both band edges. If it inverts the bands, the real face may have states that cross the gap.", "The remaining notes are on the crystal's structure and ground state.", "Without a U, the gap in r²SCAN of a compound with moments on an open d shell can be several times too narrow."]}, "run_times": {"this_property": ["The learned potential PET-OMat, first guess at the structure, which DFT may not use (20 atoms): 8 s on 4 vCPUs (Intel Xeon).", "The learned potential PET-OMat, screening and relaxations of candidate slabs, 4 runs: from 2.1 min (at most 96 atoms, 1 face) to 15 min (at most 200 atoms, 7 faces) on 16 vCPUs (Intel Xeon), summing to 24 min.", "r²SCAN relaxation in a fixed cell, 6 runs (spin-polarised, cell with vacuum): from 1.9 min (60 atoms, 12 k-points, 7 steps) to 16 min (120 atoms, 12 k-points, 10 steps) on 16 vCPUs, summing to 41 min.", "r²SCAN single point, 11 runs (spin-polarised): from 17 s (20 atoms, 108 k-points) to 6.3 min (120 atoms, 15 k-points, cell with vacuum) on 16 vCPUs (AMD EPYC), summing to 21 min.", "r²SCAN single point with band energies, 4 runs (spin-polarised): from 8 s (20 atoms, 81 k-points, bands at 1 k-point) to 11 min (120 atoms, 15 k-points, bands at 22 k-points, cell with vacuum) on 16 vCPUs (AMD EPYC), summing to 20 min.", "r²SCAN single point with band energies (20 atoms, 32 k-points, bands at 1 k-point, spin-polarised): 11 s on 4 vCPUs (AMD EPYC).", "HSE06 single point with band energies (20 atoms, 32 k-points, bands at 3 k-points, spin-polarised): 59 s on 16 vCPUs (AMD EPYC).", "HSE06 single point, 2 runs (80 atoms, spin-polarised, cell with vacuum): 7.1 min (4 k-points) and 16 min (6 k-points) on 16 vCPUs (AMD EPYC).", "Together these used 35 vCPU-hours.", "These runs were for 3 cuts of its faces together."]}}